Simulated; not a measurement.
{"formula": "Ca2AgAu2", "space_group": "P4/mbm", "property": "Bader charges", "method": {"name": "r²SCAN, with Bader's analysis of the density", "program": "our DFT code", "known_error": "In our tests on over 100 crystals, our DFT code's and VASP's mean charges of an element differed by 0.01 e in the median, and by about 0.3 e at most, in perchlorates, where our DFT code's match a calculation with all the electrons."}, "notes": ["A Bader charge is not an oxidation state: in a salt it's usually smaller, and in an alloy it also counts how the atoms share the space.", "Our own script averages the atoms' charges, and gives any maximum of the density on a bond between two like atoms of a non-metal or metalloid to those atoms.", "Electrons between the atoms, as in an electride, count as an atom's unless the density has a maximum there.", "The values leave out spin–orbit coupling."], "values": {"mean_charges_e": {"Ca": 1.42, "Ag": -0.45, "Au": -1.19}, "mean_basin_volumes_Å3": {"Ca": 13.9, "Ag": 28.7, "Au": 30.8}}, "structure": {"cell": {"a": 7.718, "c": 3.968}, "sites": [["Ca", "4g", 0.1721, 0.6721, 0], ["Ag", "2b", 0, 0, 0.5], ["Au", "4h", 0.3705, 0.8705, 0.5]], "relaxed_in": "r²SCAN", "starting_structure": "a calculated one from the Alexandria database"}, "ground_state": {"method": "r²SCAN", "program": "our DFT code", "energy_above_hull_meV_per_atom": 22, "magnetic_order": "none"}, "run_times": {"this_property": ["Our DFT code, r²SCAN single point with Bader charges (10 atoms, 400 k-points): 20 s on 4 vCPUs (Intel Xeon)."]}}